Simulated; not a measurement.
{"formula": "Mg2Pd5Pt", "space_group": "Pbam", "property": "Bader charges", "method": {"name": "r²SCAN, with Bader's analysis of the density", "program": "our DFT code", "known_error": "In our tests on over 100 crystals, our DFT code's and VASP's mean charges of an element differed by 0.01 e in the median, and by about 0.3 e at most, in perchlorates, where our DFT code's match a calculation with all the electrons."}, "notes": ["A Bader charge is not an oxidation state: in a salt it's usually smaller, and in an alloy it also counts how the atoms share the space.", "Our own script averages the atoms' charges, and gives any maximum of the density on a bond between two like atoms of a non-metal or metalloid to those atoms.", "Electrons between the atoms, as in an electride, count as an atom's unless the density has a maximum there.", "The values leave out spin–orbit coupling."], "structure": {"cell": {"a": 5.544, "b": 11.089, "c": 3.953}, "sites": [["Mg", "4g", 0.2437, 0.1251, 0], ["Pd", "2b", 0, 0, 0.5], ["Pd", "4g", 0.2428, 0.3755, 0], ["Pd", "4h", 0.0102, 0.7496, 0.5], ["Pt", "2d", 0, 0.5, 0.5]], "relaxed_in": "r²SCAN", "starting_structure": "a calculated one from the Alexandria database"}, "values": {"mean_charges_e": {"Mg": 1.63, "Pd": -0.49, "Pt": -0.81}, "mean_basin_volumes_Å3": {"Mg": 5.3, "Pd": 18.1, "Pt": 20.5}}, "ground_state": {"method": "r²SCAN", "program": "our DFT code", "energy_above_hull_meV_per_atom": 6, "magnetic_order": "none"}, "run_times": {"this_property": ["Our DFT code, r²SCAN single point with Bader charges (16 atoms, 378 k-points): 20 s on 16 vCPUs (AMD EPYC)."]}}